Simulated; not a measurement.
{"formula": "Ca6Ag2Al", "space_group": "Immm", "property": "electric field gradients and quadrupole couplings", "method": {"name": "r²SCAN", "program": "dft", "known_error": "In our tests on 74 crystals, 83 quadrupole couplings of various elements lay typically 10% from the measured ones, and within 25% four times in five, though small ones can be far off."}, "notes": ["The gradients are for atoms at rest. Vzz is the tensor's principal value of largest size. A coupling is the size of eQVzz/h, for the isotope's tabulated quadrupole moment Q (Stone, IAEA, INDC(NDS)-0833, 2021). A site's number counts its element's sites in the structure's order."], "caution": "Some of these results are doubtful; see the notes after them.", "values": {"sites": {"Ca1": {"Vzz_1e21_V_per_m2": 2.16, "asymmetry": 0.57, "isotope": "43Ca", "quadrupole_coupling_size_MHz": 2.13, "highest_NQR_line_MHz": 0.44}, "Ca2": {"Vzz_1e21_V_per_m2": -1.34, "asymmetry": 0.88, "isotope": "43Ca", "quadrupole_coupling_size_MHz": 1.32, "highest_NQR_line_MHz": 0.26}, "Ca3": {"Vzz_1e21_V_per_m2": -1.27, "asymmetry": 0.43, "isotope": "43Ca", "quadrupole_coupling_size_MHz": 1.25, "highest_NQR_line_MHz": 0.263}, "Ag1": {"Vzz_1e21_V_per_m2": -5.35, "asymmetry": 0.6}, "Ag2": {"Vzz_1e21_V_per_m2": 4.81, "asymmetry": 0.26}, "Al1": {"Vzz_1e21_V_per_m2": -1.54, "asymmetry": 0.67, "Vzz_axis": "along c", "isotope": "27Al", "quadrupole_coupling_size_MHz": 5.45, "highest_NQR_line_MHz": 1.52}, "Al2": {"Vzz_1e21_V_per_m2": 1.3, "asymmetry": 0.26, "Vzz_axis": "along b (towards a neighbouring Ag)", "isotope": "27Al", "quadrupole_coupling_size_MHz": 4.62, "highest_NQR_line_MHz": 1.37}}}, "structure": {"cell": {"a": 9.82, "b": 10.269, "c": 11.094}, "sites": [["Ca", "8l", 0, 0.3139, 0.2457], ["Ca", "8m", 0.1962, 0, 0.1625], ["Ca", "8n", 0.2839, 0.321, 0], ["Ag", "4g", 0, 0.1786, 0], ["Ag", "4i", 0, 0, 0.3716], ["Al", "2b", 0, 0.5, 0.5], ["Al", "2d", 0.5, 0, 0.5]], "relaxed_in": "r²SCAN", "starting_structure": "a guess, made by putting other elements into a known structure and scaling its cell"}, "ground_state": {"method": "r²SCAN", "program": "dft", "energy_above_hull_meV_per_atom": 24, "magnetic_order": "none"}, "notes_on_the_results": {"notes": ["By Löwdin's projections, Al1's p orbital along the axis of Vzz holds 1.09 electrons, and the two across it 0.98 each on average; Al2's p orbital along the axis of Vzz holds 0.87 electrons, and the two across it 1.01 each on average. These counts move charge from anions to cations, so they compare only between sites with like neighbours, and to about 0.03 electron. In our tests an imbalance of under 0.2 electron followed the gradient poorly.", "At Ca1, Ca2, Ca3, Ag1 and Ag2, a coarser mesh of k-points may change the gradient by up to a quarter, or by 0.04 × 10²¹ V/m² where it is small.", "Where the asymmetry is near 1, Vzz's sign and axis say little."]}, "run_times": {"this_property": ["r²SCAN single point with electric field gradients, 2 runs (18 atoms): 8 s (192 k-points) and 17 s (7×7×7 k-mesh) on 16 vCPUs (AMD EPYC).", "r²SCAN single point (18 atoms, 192 k-points): 34 s on 16 vCPUs (Intel Xeon).", "Together these used 16 vCPU-minutes."]}}